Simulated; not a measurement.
{"material": "amorphous SiO₂/largely crystalline HfO₂ with an oxide layer of 50% Dy and 50% La", "family": "dipole layers between amorphous silica and largely crystalline hafnia", "design": {"dopant": "La", "codopant": "Dy", "share": 50}, "added_cations_1e14_per_cm2": {"Dy": 3.63, "La": 3.63}, "method": "Learned potentials made this structure. NEP89 quenched the two films, and PET-MAD relaxed them, and then, with every mass set to 25 u, melted the middle of the stack at 5000 K, held it at 3200 K for 4.5 ps, cooled it to 1400 K in 9 ps and then to 100 K, and relaxed it. r²SCAN in our DFT code at 500 eV (PAW, Γ point, dipole correction) then relaxed it for up to 12 steps, towards 0.12 eV/Å. Atoms tagged 0 stayed where the potentials put them, and those tagged 2 moved as one body. The undoped stacks' and crystalline oxides' values were calculated beforehand in our DFT code, with the same PAW files. A threshold shift is the vacuum step of a blank, which is the same stack with a layer of HfO₂, less this stack's. The learned potential is poor for open 4f shells, so it melted Y in place of Dy, and only the DFT relaxation tells the two apart. There Dy is trivalent, with its 4f electrons held in the core, so their levels are left out of the gap.", "check_against_measurements": "This method missed its check: for six elements, differences between mean shifts were 0.32 V off, where 0.25 was allowed and predicting no change gives 0.44. That supports a large change's direction, and not its size. The other quantities are unchecked. Measured with Dy alone, in other stacks: about −0.25 V from a 1 nm cap, of which an unknown share reached the interface (Van Elshocht et al., Journal of Vacuum Science and Technology B 27, 209, 2009).", "limits": "There is no silicon channel, gate metal or fixed charge, and the layer was put at the interface by hand. The potentials have no explicit long-range electrostatics. PET-MAD's energies favour large dipoles more than r²SCAN's do, so it probably exaggerates differences between layers. The slab's free faces can set its gap. The melt's height is fixed by an assumed volume for each oxide, which the added thickness mostly repeats.", "note": "This is one small glass. Its step scatters from glass to glass by 0.6 to 1.2 V, depending on the layer, so only the mean of many is a prediction. A state's shares are as our DFT code divides it among the atoms, and another division would give other shares.", "caution": "Some of these results are doubtful; see the notes after them.", "zero_of_the_shifts": "The blank only adds HfO₂ to HfO₂, which should shift nothing, yet its vacuum step lies 0.26 ± 0.05 V from that of the stack with no layer, for an unknown cause. So the zero of these shifts is unsure by about that much, and those from the blank were mostly more negative than the measured ones.", "threshold_shift_of_all_cells_V": {"mean": -0.479, "standard_error": 0.073, "cells": 128, "mean_from_the_stack_with_no_layer": -0.215}, "r2SCAN": {"vacuum_step_hafnia_less_silica_eV": -1.73, "slab_gap_eV": 3.562, "highest_filled_state_shares": {"O": 0.94, "Si": 0.01, "Hf": 0.02, "La": 0.0, "Dy": 0.03}, "lowest_empty_state_shares": {"O": 0.39, "Si": 0.0, "Hf": 0.61, "La": 0.0, "Dy": 0.0}, "threshold_shift_V": 0.365, "largest_force_left_eV_per_angstrom": 0.078, "dopants": {"Dy": {"effective_coordination_number": 5.3, "oxygen_bond_angstrom": 2.245, "share_of_its_oxygens_on_Si": 0.33, "share_of_its_oxygens_on_Hf": 0.56}, "La": {"effective_coordination_number": 5.72, "oxygen_bond_angstrom": 2.457, "share_of_its_oxygens_on_Si": 0.5, "share_of_its_oxygens_on_Hf": 0.59}}, "Si_O_Si_bridges": 44, "oxygens_on_one_Si": 9, "O_O_bonds": 0}, "structure_from_the_learned_potentials": {"cell_angstrom": [10.5, 10.5, 29.0], "elements": "O O O O O Si Si O Si Si Si Si O O O O O O Si O O O Si O Si Si O Si Si O O O O O O Si O O O O Si O O O O Si Si Si O O O Si Si Si O O O O O O O Si O O O Si O O Si Si O O Hf O O O Hf Hf O O O O Hf O O Hf O O Hf O Hf O O O Hf O O O O O Hf Hf O O O O O O O Hf O O O O O O O Hf Hf Hf Hf O O O O O Hf O O Hf Hf O O Hf Hf O O Hf Hf O Hf Hf O O O O O La Dy La O La Dy O O Dy O Dy O O O O O La", "tags": "00011101110100101100001110110011101000110001010010101100001001111000111112211211212111211122221112222112222221121112112221112222221211211211122111111111111111111111", "positions_angstrom": [[0.65, 7.372, 8.554], [7.923, 1.244, 8.783], [8.606, 9.774, 5.77], [10.071, 0.911, 14.036], [3.039, 0.376, 10.887], [8.141, 6.639, 9.827], [7.054, 9.508, 6.212], [7.048, 6.59, 11.001], [8.029, 2.828, 9.139], [6.822, 5.817, 12.426], [3.577, 5.791, 7.145], [2.126, 8.804, 14.205], [9.646, 9.429, 8.078], [1.666, 3.479, 5.218], [9.007, 7.993, 10.065], [0.365, 2.667, 7.316], [1.26, 5.654, 13.679], [3.551, 7.292, 10.668], [6.63, 6.561, 6.948], [2.725, 1.775, 6.839], [2.504, 6.864, 6.546], [7.392, 6.573, 8.392], [10.257, 10.365, 12.78], [0.544, 0.728, 11.592], [5.443, 3.822, 10.712], [6.426, 0.661, 8.52], [5.56, 0.548, 9.885], [9.363, 4.34, 11.212], [10.016, 9.482, 6.509], [9.395, 3.806, 5.445], [9.094, 2.978, 10.343], [9.253, 5.462, 10.021], [5.284, 8.949, 11.701], [0.58, 0.2, 6.326], [4.289, 2.696, 10.723], [1.262, 1.297, 7.329], [8.175, 3.65, 7.758], [7.003, 2.709, 5.519], [6.643, 3.332, 9.785], [4.853, 5.151, 10.073], [0.353, 3.848, 6.169], [1.536, 0.612, 8.758], [5.041, 6.431, 7.236], [2.647, 10.209, 14.812], [3.737, 4.37, 6.399], [4.326, 7.744, 12.062], [5.783, 1.675, 5.828], [3.136, 2.977, 5.834], [8.389, 4.91, 12.382], [4.432, 2.27, 5.101], [2.59, 3.467, 13.297], [7.929, 3.869, 6.172], [3.371, 5.785, 10.108], [1.522, 0.172, 10.356], [6.676, 9.743, 7.785], [6.801, 7.912, 6.043], [5.627, 1.62, 7.462], [6.175, 0.134, 5.386], [5.174, 6.495, 12.77], [0.434, 5.36, 6.786], [0.163, 8.031, 6.093], [10.291, 8.528, 9.258], [0.864, 9.19, 10.26], [6.022, 4.259, 12.205], [3.176, 8.059, 13.218], [0.928, 6.899, 6.999], [2.892, 5.455, 8.576], [7.207, 5.324, 6.061], [4.51, 1.096, 11.035], [1.677, 4.571, 12.525], [2.416, 5.08, 11.189], [1.524, 1.042, 17.93], [1.776, 10.493, 19.701], [1.562, 0.076, 21.886], [10.306, 8.181, 23.896], [6.447, 9.507, 19.136], [6.953, 7.689, 18.424], [3.309, 1.492, 22.37], [3.248, 1.386, 20.206], [10.276, 0.952, 20.053], [6.81, 0.122, 23.841], [8.282, 6.011, 18.027], [10.307, 6.741, 22.373], [5.554, 9.089, 14.483], [4.098, 8.555, 16.8], [8.634, 4.461, 16.575], [5.057, 7.855, 22.082], [3.609, 9.407, 19.661], [3.274, 7.841, 18.405], [1.77, 3.741, 16.314], [5.058, 9.329, 23.471], [8.569, 5.327, 21.887], [3.308, 0.123, 23.842], [8.555, 7.853, 22.085], [5.103, 5.282, 19.816], [1.376, 8.8, 18.718], [6.935, 4.332, 15.691], [6.804, 8.181, 23.899], [5.058, 2.607, 22.079], [6.81, 5.372, 23.842], [5.058, 4.078, 23.47], [1.653, 5.254, 19.668], [8.836, 0.624, 17.852], [10.311, 5.372, 23.846], [3.308, 5.374, 23.844], [3.309, 8.183, 23.897], [8.569, 0.075, 21.887], [1.56, 5.326, 21.887], [10.31, 0.121, 23.844], [10.297, 2.156, 18.239], [6.863, 1.236, 20.283], [8.559, 2.604, 22.084], [3.23, 6.58, 20.242], [9.963, 5.8, 15.855], [1.077, 3.459, 19.092], [1.558, 7.854, 22.086], [7.138, 7.843, 16.54], [1.974, 5.613, 15.658], [3.307, 6.743, 22.372], [6.806, 6.742, 22.373], [1.559, 9.328, 23.472], [8.788, 8.562, 19.133], [7.016, 0.79, 15.052], [10.319, 6.039, 20.084], [5.063, 0.08, 21.886], [10.31, 2.931, 23.894], [8.559, 9.327, 23.472], [6.807, 2.933, 23.895], [1.561, 2.604, 22.082], [1.561, 4.077, 23.471], [8.353, 5.054, 19.81], [3.311, 2.932, 23.896], [6.91, 6.572, 20.28], [8.806, 0.556, 15.715], [6.808, 1.494, 22.371], [8.939, 3.623, 18.484], [1.891, 6.28, 17.807], [8.562, 4.077, 23.471], [5.068, 0.386, 19.701], [5.112, 6.697, 18.363], [8.332, 10.417, 19.687], [10.31, 1.491, 22.37], [5.06, 5.328, 21.885], [3.57, 4.23, 19.2], [3.862, 2.095, 15.63], [1.535, 7.737, 15.319], [3.907, 5.488, 15.386], [5.068, 3.527, 14.391], [3.132, 2.619, 17.856], [9.594, 7.307, 13.963], [5.178, 1.15, 12.509], [10.199, 7.778, 17.45], [4.721, 10.481, 15.89], [6.613, 4.07, 19.719], [9.664, 2.509, 16.242], [5.561, 7.142, 15.233], [0.266, 4.007, 11.941], [6.602, 10.032, 12.945], [0.777, 9.136, 13.264], [7.357, 6.622, 13.784], [9.462, 9.168, 15.664], [8.846, 9.606, 12.61], [4.75, 1.082, 17.915], [1.647, 1.96, 14.754]]}, "structure_after_r2SCAN": {"cell_angstrom": [10.5, 10.5, 29.0], "elements": "O O O O O Si Si O Si Si Si Si O O O O O O Si O O O Si O Si Si O Si Si O O O O O O Si O O O O Si O O O O Si Si Si O O O Si Si Si O O O O O O O Si O O O Si O O Si Si O O Hf O O O Hf Hf O O O O Hf O O Hf O O Hf O Hf O O O Hf O O O O O Hf Hf O O O O O O O Hf O O O O O O O Hf Hf Hf Hf O O O O O Hf O O Hf Hf O O Hf Hf O O Hf Hf O Hf Hf O O O O O La Dy La O La Dy O O Dy O Dy O O O O O La", "tags": "00011101110100101100001110110011101000110001010010101100001001111000111112211211212111211122221112222112222221121112112221112222221211211211122111111111111111111111", "positions_angstrom": [[0.65, 7.372, 8.554], [7.923, 1.244, 8.783], [8.606, 9.774, 5.77], [10.024, 0.788, 13.898], [3.049, 0.358, 10.869], [8.174, 6.612, 9.796], [7.054, 9.508, 6.212], [7.081, 6.56, 10.963], [8.002, 2.823, 9.119], [6.82, 5.78, 12.368], [3.577, 5.791, 7.145], [2.082, 8.7, 14.082], [9.646, 9.429, 8.078], [1.666, 3.479, 5.218], [9.039, 7.955, 10.06], [0.365, 2.667, 7.316], [1.254, 5.611, 13.506], [3.515, 7.287, 10.613], [6.63, 6.561, 6.948], [2.725, 1.775, 6.839], [2.504, 6.864, 6.546], [7.392, 6.573, 8.392], [10.238, 10.259, 12.647], [0.547, 0.708, 11.543], [5.436, 3.812, 10.666], [6.426, 0.661, 8.52], [5.579, 0.557, 9.892], [9.381, 4.306, 11.166], [10.016, 9.482, 6.509], [9.395, 3.806, 5.445], [9.024, 2.944, 10.354], [9.282, 5.422, 9.966], [5.265, 8.923, 11.556], [0.58, 0.2, 6.326], [4.284, 2.688, 10.721], [1.262, 1.297, 7.329], [8.175, 3.65, 7.758], [7.003, 2.709, 5.519], [6.592, 3.322, 9.699], [4.856, 5.158, 10.067], [0.353, 3.848, 6.169], [1.536, 0.612, 8.758], [5.041, 6.431, 7.236], [2.591, 10.114, 14.671], [3.737, 4.37, 6.399], [4.332, 7.721, 11.98], [5.783, 1.675, 5.828], [3.136, 2.977, 5.834], [8.456, 4.93, 12.346], [4.432, 2.27, 5.101], [2.598, 3.405, 13.172], [7.929, 3.869, 6.172], [3.373, 5.782, 10.08], [1.538, 0.156, 10.331], [6.676, 9.743, 7.785], [6.801, 7.912, 6.043], [5.627, 1.62, 7.462], [6.175, 0.134, 5.386], [5.174, 6.454, 12.654], [0.434, 5.36, 6.786], [0.163, 8.031, 6.093], [10.3, 8.527, 9.249], [0.892, 9.172, 10.24], [6.088, 4.218, 12.134], [3.182, 7.985, 13.136], [0.928, 6.899, 6.999], [2.892, 5.455, 8.576], [7.207, 5.324, 6.061], [4.506, 1.087, 11.022], [1.68, 4.494, 12.406], [2.391, 5.033, 11.087], [1.538, 0.874, 17.665], [1.797, 10.324, 19.425], [1.584, -0.129, 21.598], [10.328, 7.976, 23.608], [6.473, 9.353, 18.89], [6.976, 7.546, 18.18], [3.331, 1.288, 22.081], [3.268, 1.222, 19.919], [10.304, 0.794, 19.803], [6.833, -0.082, 23.553], [8.302, 5.863, 17.751], [10.329, 6.536, 22.084], [5.531, 8.982, 14.252], [4.08, 8.43, 16.538], [8.675, 4.294, 16.333], [5.08, 7.651, 21.794], [3.636, 9.251, 19.373], [3.285, 7.688, 18.141], [1.726, 3.605, 16.127], [5.081, 9.124, 23.183], [8.592, 5.122, 21.598], [3.331, -0.081, 23.554], [8.578, 7.648, 21.796], [5.125, 5.131, 19.515], [1.398, 8.642, 18.459], [6.958, 4.157, 15.514], [6.827, 7.977, 23.611], [5.08, 2.402, 21.791], [6.832, 5.167, 23.553], [5.081, 3.874, 23.182], [1.673, 5.082, 19.399], [8.853, 0.482, 17.624], [10.334, 5.168, 23.558], [3.331, 5.169, 23.556], [3.332, 7.978, 23.609], [8.592, -0.129, 21.598], [1.583, 5.121, 21.599], [10.333, -0.084, 23.556], [10.328, 2.001, 17.991], [6.883, 1.079, 20.011], [8.581, 2.4, 21.796], [3.256, 6.417, 19.968], [9.98, 5.644, 15.611], [1.117, 3.279, 18.868], [1.58, 7.649, 21.798], [7.122, 7.777, 16.321], [1.966, 5.47, 15.475], [3.329, 6.539, 22.083], [6.828, 6.538, 22.084], [1.581, 9.124, 23.184], [8.803, 8.405, 18.893], [6.981, 0.637, 14.874], [10.341, 5.885, 19.822], [5.086, -0.125, 21.598], [10.333, 2.727, 23.605], [8.581, 9.123, 23.183], [6.829, 2.728, 23.607], [1.584, 2.399, 21.794], [1.583, 3.873, 23.183], [8.374, 4.899, 19.524], [3.333, 2.727, 23.608], [6.919, 6.4, 20.01], [8.77, 0.403, 15.531], [6.83, 1.29, 22.082], [8.998, 3.476, 18.248], [1.886, 6.13, 17.563], [8.584, 3.873, 23.183], [5.098, 0.227, 19.415], [5.129, 6.558, 18.072], [8.349, 10.251, 19.43], [10.332, 1.286, 22.082], [5.082, 5.124, 21.597], [3.587, 4.09, 18.917], [3.816, 1.978, 15.448], [1.502, 7.625, 15.182], [3.895, 5.353, 15.216], [5.079, 3.392, 14.262], [3.134, 2.45, 17.624], [9.584, 7.166, 13.736], [5.159, 1.113, 12.502], [10.212, 7.628, 17.198], [4.69, 10.379, 15.636], [6.63, 3.923, 19.389], [9.682, 2.355, 16.014], [5.496, 7.07, 15.082], [0.279, 3.892, 11.851], [6.625, 9.976, 12.782], [0.761, 9.028, 13.108], [7.33, 6.549, 13.732], [9.44, 9.03, 15.443], [8.839, 9.518, 12.41], [4.8, 0.951, 17.649], [1.6, 1.85, 14.55]]}, "notes_on_the_results": {"known_limit": "Where our DFT code holds a lanthanide's 4f shell in the core, it uses pslibrary's PAW files with an added f projector. That projector was set by agreement with VASP, so a repeat in VASP isn't wholly independent. "}, "run_times": ["melt and quench of 2 cells with the learned potential PET-MAD, 64 runs (164 atoms): 2,774 to 5,912 s each on 4 vCPUs (AMD EPYC, Intel Xeon).", "r²SCAN relaxation in our DFT code, 128 runs (164 atoms): 111 to 2,070 s each on 16 vCPUs (AMD EPYC, Intel Xeon).", "HSE06 single point in our DFT code, 4 runs (164 atoms): 469 to 1,177 s each on 16 vCPUs (AMD EPYC, Intel Xeon)."]}